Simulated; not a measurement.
{"formula": "Mn(NH3)2I2", "space_group": "C2/m", "property": "magnetic ground state among collinear orders", "method": {"name": "r²SCAN+U+rVV10 (U = 1.7 eV on Mn)", "program": "dft", "known_error": "On oxides and halides with a U in our tests, it told rightly whether a magnet has a net moment or is an antiferromagnet in 158 of 184, missed measured ordered moments by 0.3 μB on average, and gave an order to 10 of 11 that really have none. Its competing phases and elements may have used any of our builds. Put on one zero, their energies agreed within 0.13 meV per atom in nine of ten, but about one magnetic run in fifty ended in another state."}, "notes": ["The moments are spins alone, and a site's is that within a sphere whose radius is about 0.4 of its atom's shortest bond.", "The values with spin–orbit coupling rest on a further run, with no atom moved and the spins started along c. All the others leave it out.", "In our tests on oxides, the gap in r²SCAN with a U missed measured ones by 0.5 eV on average, and was about as often too wide as too narrow."], "caution": "Some of these results are doubtful; see the notes after them.", "structure": {"cell": {"a": 8.906, "b": 8.717, "c": 4.28, "beta": 90.82}, "sites": [["Mn", "2a", 0, 0, 0], ["N", "4i", 0.2437, 0, 0.0027], ["H", "4i", 0.2883, 0, 0.785], ["H", "8j", 0.2117, 0.4068, 0.8854], ["I", "4h", 0, 0.239, 0.5]], "relaxed_in": "r²SCAN+U+rVV10 (U = 1.7 eV on Mn)", "starting_structure": "a guess, made by putting other elements into another crystal's structure, and relaxing or resizing it with learned potentials"}, "values": {"magnetic_order": "antiferromagnetic", "kind_of_order_is_decided_in_this_method": true, "net_moment_μB_per_formula_unit": 0.0, "site_moments_μB": {"Mn": [4.2, -4.2]}, "with_spin_orbit": {"sizes_of_spin_moments_μB": {"Mn": 4.19}}, "without_it_on_the_same_k_points": {"sizes_of_spin_moments_μB": {"Mn": 4.19}}, "list_of_orders": [{"order": "the ground state's order (spins opposed in all of the Mn–Mn pairs at 4.28 Å and none at 6.24 Å)", "energy_meV_per_magnetic_atom": -5.9}, {"order": "spins opposed in all of the Mn–Mn pairs at 4.28 Å and half at 6.24 Å", "energy_meV_per_magnetic_atom": -5.3}, {"order": "spins opposed in all of the Mn–Mn pairs at 4.28 Å and all at 6.24 Å", "energy_meV_per_magnetic_atom": -4.4}, {"order": "spins opposed in none of the Mn–Mn pairs at 4.28 Å and all at 6.24 Å", "energy_meV_per_magnetic_atom": -2.0}, {"order": "parallel spins", "energy_meV_per_magnetic_atom": 0}]}, "ground_state": {"method": "r²SCAN+U+rVV10", "program": "dft", "energy_above_hull_meV_per_atom": 0}, "notes_on_the_results": {"notes": ["By their coarse meshes of k-points, the list's energies can be several meV off.", "The crystal's relaxation began in space group C2 with 11 atoms in the primitive cell, and ended within 0.03 Å of the higher symmetry of space group C2/m.", "Spins are opposed in all of the Mn–Mn pairs at 4.28 Å. The spins form alternating (001) layers, 4.3 Å apart.", "This is the lowest state found from six collinear starts. The list's distances and energies, per Mn, are from rougher runs with fewer k-points, on the structure relaxed from parallel spins. With the two compared states relaxed and with the full k-points, this state lies 6.0 meV per Mn below parallel spins. The list leaves out further states, from −1.4 up."]}}